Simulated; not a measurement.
{"formula": "K4U3Si4O17", "space_group": "C2/m", "property": "orbital make-up of the electronic states", "method": {"name": "r²SCAN+U (U = 1 eV on uranium), with Löwdin's projections of the states", "program": "dft", "known_error": "We haven't tested it with a U on an f shell, and without a U another choice of orbitals often changes a share by 10 to 60% of itself, and typically moves a centre by 0.1 eV, or by 0.3 for an early metal's d and 0.7 for a metal's p."}, "notes": ["The DFT code projects the states on free atoms' orbitals, made orthogonal by Löwdin's method, and our own script averages over energy, so counts and shares are approximate.", "A shell's centre is the mean energy of the middle 80% of its filled states, over all its element's atoms, and its marks are the means around their 10% and 90% points. Its count includes its share of the bonds, so a formally empty shell has one too.", "What a shell has below the lowest energy that is counted, as in the 2s bands of N, O and F, is left out, so its count can be short.", "Energies are from the valence-band top, and states are counted down to −12 eV, or −17 for K 3p. A shell may have gaps between its marks, so its centre is a mean and needn't be a level. Weight in a distant band can pull a mark far out, and the centre too.", "The U lowers the filled states of the shell that it acts on and raises the empty ones, so these figures depend on its size.", "In reality the 5f states of U are much changed by spin–orbit coupling and by correlation, which are left out, so their figures are only a rough guide.", "The shares of the highest filled and the lowest empty state are means over any states that are degenerate with them. Those within 0.3 eV can differ, since a flatter band nearby can outweigh that state.", "The rest of the states lies in shells that aren't named, such as most elements' outer s, or in no orbital, as between the atoms. Most metals' empty p shells aren't projected on, so their neighbours' counts and shares take in part of that weight.", "The d shell of U is wide enough to take in part of the neighbours' states, so its weight in the filled states can be too high.", "The remaining notes are on the crystal's structure and ground state.", "The ground state's moments on uranium are the spins alone, without the orbital moments that spin–orbit coupling brings. The real moments on uranium, and their order, may be quite different, or they may vanish.", "In our tests on UO₂, CeO₂ and CeF₃, the gap in r²SCAN+U was about 1 to 3 eV too narrow (against the measured gaps in Chen and Kaltsoyannis, J. Phys. Chem. C 126, 11426, 2022; Lukens et al., Chemical Science, 2023; and Itoh et al., Journal of Luminescence, 2009).", "With spin–orbit coupling a gap in r²SCAN+U is usually too narrow, so it needn't be nearer the real one than the gap without.", "r²SCAN+U can choose the wrong magnetic order, or give one to a crystal that really has none."], "caution": "The crystal's structure or ground state is in some doubt; see the notes after the results.", "values": {"filled_shells": {"K 3p": {"electrons_per_atom": 6.0, "centre_eV": -14.35, "lower_mark_eV": -14.5, "upper_mark_eV": -14.2}, "U 6d": {"electrons_per_atom": 1.5, "centre_eV": -5.32, "lower_mark_eV": -7.2, "upper_mark_eV": -3.8}, "U 5f": {"electrons_per_atom": 2.6, "centre_eV": -2.33, "lower_mark_eV": -4.9, "upper_mark_eV": -0.1}, "Si 3p": {"electrons_per_atom": 0.9, "centre_eV": -6.23, "lower_mark_eV": -8.1, "upper_mark_eV": -4.3}, "O 2p": {"electrons_per_atom": 4.9, "centre_eV": -4.55, "lower_mark_eV": -7.1, "upper_mark_eV": -3.0}}, "shares_within_0.3_eV_of_the_valence_band_top_percent": {"U 5f": 91, "O 2p": 7, "the rest": 1}, "shares_within_0.3_eV_of_the_conduction_band_bottom_percent": {"U 5f": 90, "O 2p": 6, "U 6d": 1, "Si 3p": 1, "the rest": 2}, "shares_of_the_highest_filled_state_percent": {"U 5f": 90, "O 2p": 8, "the rest": 2}, "shares_of_the_lowest_empty_state_percent": {"U 5f": 87, "O 2p": 8, "Si 3p": 1, "the rest": 4}}, "structure": {"cell": {"a": 11.471, "b": 7.547, "c": 11.619, "beta": 107.92}, "sites": [["K", "4i", 0.2856, 0, 0.4742], ["K", "4i", 0.3385, 0, 0.0539], ["U", "2a", 0, 0, 0], ["U", "4i", 0.0604, 0, 0.6877], ["Si", "8j", 0.154, 0.2962, 0.2359], ["O", "2c", 0, 0, 0.5], ["O", "4i", 0.1136, 0, 0.8697], ["O", "4i", 0.3996, 0, 0.7895], ["O", "8j", 0.0818, 0.1996, 0.3187], ["O", "8j", 0.1302, 0.2062, 0.1042], ["O", "8j", 0.202, 0.1997, 0.6849]], "relaxed_in": "r²SCAN+U (U = 1 eV on uranium)", "starting_structure": "a guess, made by putting other elements into another crystal's structure, and relaxing or resizing it with learned potentials"}, "ground_state": {"method": "r²SCAN+U", "program": "dft", "energy_above_hull_meV_per_atom": 11, "magnetic_order": "antiferromagnetic"}, "notes_on_the_results": {"notes": ["The highest energy at which K 3p holds most of the states is −14.12 eV, and the next band begins 4.25 eV above that.", "The remaining notes are on the crystal's structure and ground state.", "The electrons with a U may settle in several states, and this is the lowest that a search found in this cell.", "The ground state's band edges weren't searched for again with spin–orbit coupling, so its gap with that may be too wide."]}, "run_times": {"this_property": ["r²SCAN+U single point with density of states (56 atoms, 48 k-points, 320-point k-mesh for the density of states, spin-polarised): 22 min on 16 vCPUs (Intel Xeon)."]}}